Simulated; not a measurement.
{"case": "H as an interstitial at the interface of NiSi₂(111) on Si(111), type B", "method": "The results below are calculated by density functional theory, and not measured. Each follows the name of its functional. The learned potential PET-MAD relaxed 157 starting structures. From its lowest, the roomiest holes and displacements of the best, r²SCAN in our DFT code (PAW, 500 eV, Gaussian smearing of 0.1 eV) relaxed 30 to 0.02 eV/Å on a shifted 3×3 k-mesh, and gave the listed sites' values on 6×6. The slab has a dipole correction. Its two ends are held, at the distance that PET-MAD's relaxation or else the clean cell gave, unless r²SCAN's stress across it was over 0.3 GPa and so reset that. HSE06, also in our DFT code, ran on the whole cell at r²SCAN's structures. Its value is its difference from r²SCAN on 4×4, added to r²SCAN's. Taking that on 3×3 instead moves the energies and shifts that are given by up to 0.03 eV. For 1 of HSE06's sites our DFT code warned that a state with a gap or unpaired electrons might lie lower, which wasn't pursued. Band edges are the bulk crystal's in the same functional, placed in the cell by the potential at its atoms. For the lower density, only each region's lowest site, and any undistorted rival of a distorted one, were relaxed again by r²SCAN in a wider cell, with spin where they had it and values on 3×3. The meshes leave a change of under about 0.03 eV between the densities unresolved. A site has spin only where a moment is given. Nothing has spin–orbit coupling.", "check_against_measurements": "This method failed its check against measurements: r²SCAN missed 14 segregation and partition energies at silicides and germanides by 0.46 eV (root mean square), against 0.28 eV for guessing zero, though nearly all of those rest on one study each and about half weren't at equilibrium. Its shifts at the lowest site missed 22 measured changes in the effective barrier, mostly at unknown densities of dopant, by 0.26 eV, against 0.29 eV for guessing no change, and had the right sign for only 11 of the 15 that were 0.1 eV or more. No measurement tested the segregation energy from the semiconductor's interior, which site is lowest, the barriers themselves, or any value in HSE06 or at the lower density.", "numerical_checks": "In 24 cases at contacts, r²SCAN single points in VASP came within 0.08 eV of our DFT code's for one segregation energy each and any shift, and a finer k-mesh moved those by up to 0.04 eV. A longer search found no lower site for that energy but for a form of Se in Si that only a dense sheet can take. A slab thinner by a fifth moved four dopants' energies at one contact by up to 0.07 eV from the semiconductor's interior and 0.13 eV from the metal's.", "limits": "This is one ordered interface at 0 K, with one dopant atom in each cell. It has no steps, dislocations, vacancies, clusters or second phases, which can dominate a real sample, and nothing tests whether so much of the dopant would dissolve.", "interface": "Calculated figures here are r²SCAN's, unless another method is named. NiSi₂ (fluorite type, space group Fm-3m, with a = 5.39 Å before straining) is laid with its (111) face on Si(111), and its [−1 0 1] direction along the semiconductor's [1 0 −1]. The semiconductor has r²SCAN's own lattice, and the contact is strained to fit it, by +1.1% both along that direction and across it. That leaves it under a mean tension of 2.2 GPa, which a relaxed film lacks. That stress lowers a dopant's energy inside the contact by about 0.07 eV for each 5 Å³ that it adds, and does the opposite for one that shrinks the crystal. The Si ends in a plane of 4 Si. The next plane has 4 Si, and the one over it 4 Ni. The bonds from the semiconductor to the contact, up to 1.2 times the sum of the covalent radii, are 4 Si–Si of 2.36 Å. In type B the silicide is turned by 180° about the normal. Each Ni atom at the interface has seven Si neighbours. The slab has 29 Å of the semiconductor under 14 Å of the contact. The contact's far face is held on the strained crystal's sites, and is bare. Hydrogen closes every bond of the semiconductor's far face. The learned potential PET-MAD searched over where each crystal ends and how the two lie, with single atoms of Ni and Si added or removed, and r²SCAN relaxed 3 of its lowest structures. The lowest with no twin inside the Si was taken. Short anneals with that potential then found no lower arrangement of the same atoms. The search may have missed a lower structure, and kept only abrupt ones, so any mixing or further reaction of the two crystals is left out. The structure wasn't compared with a measured one.", "definitions": "The segregation energy is that of the cell with H on the lowest site found at the interface, less that with it on the lowest found in one side's interior, both as an interstitial. It is negative where the dopant prefers the interface, which reaches from about 3.1 Å under the boundary to 3.4 Å over it. The boundary is the height at which Si, below, meets NiSi₂. The energies in sites count from that lowest site at the interface. Every cell is neutral and has one dopant, so in an interior too the dopants form a sheet. Its carriers can pass to the other side, 1 to 2 nm away, so that reference isn't a bulk crystal's at a set Fermi level. The shift is the doped cell's barrier for electrons less the clean cell's, from the electrostatic potential at the deep atoms of each side, so that it includes any band bending in the first 1 to 2 nm. The barrier for holes changes by as much the other way. A barrier lies between the Fermi level and a band edge of bulk Si, and is negative where the Fermi level is in that band. H was also tried in place of Ni or Si, with DFT only where the potential put that near the lowest. Sites that replace different atoms are compared at the chemical potentials that the crystals Si and NiSi₂ set.", "warnings": ["Some of these results are doubtful; see the notes after them."], "dopant_density_in_1e14_per_cm2": 1.95, "segregation_energy_eV": {"from the interior of Si": {"r2SCAN": -1.26, "HSE06": -1.38}, "from the interior of NiSi₂": {"r2SCAN": -1.39, "HSE06": -1.44}}, "electron_barrier_shift_eV": {"r2SCAN": -0.16, "HSE06": -0.19}, "lowest_site_at_the_interface": {"relaxed_in": "r2SCAN", "place": "the interface", "sort": "as an interstitial", "height_over_the_boundary_A": 0.6, "neighbours": "1 Ni at 1.51 Å"}, "partition_energy_eV": {"inside NiSi₂ less inside Si": {"r2SCAN": 0.13, "HSE06": 0.06}}, "barriers_eV": {"r2SCAN": {"clean": {"for electrons": 0.69, "for holes": 0.09}, "doped": {"for electrons": 0.53, "for holes": 0.25}}, "HSE06": {"clean": {"for electrons": 0.87, "for holes": 0.28}, "doped": {"for electrons": 0.68, "for holes": 0.47}}}, "at_a_lower_density_in_r2SCAN": {"dopant_density_in_1e14_per_cm2": 0.49, "segregation_energy_eV": {"from the interior of Si": -1.18, "from the interior of NiSi₂": -1.41}, "electron_barrier_shift_eV": -0.03, "neighbours_at_the_interface": "1 Ni at 1.51 Å"}, "over_all_sorts_of_site_in_r2SCAN": {"lowest_sort": {"at the interface": "as an interstitial", "inside Si": "as an interstitial", "inside NiSi₂": "in place of Si"}, "segregation_energy_eV": {"from the interior of Si": -1.26, "from the interior of NiSi₂": -0.59}, "electron_barrier_shift_eV": -0.16}, "sites": [{"relaxed_in": "r2SCAN", "place": "the interior of Si", "sort": "as an interstitial", "height_over_the_boundary_A": -15.7, "neighbours": "2 Si at 1.62 to 1.63 Å", "counts_as_the_interface": false, "energy_eV": {"r2SCAN": 1.26, "HSE06": 1.38}, "raises_the_upper_ends_levels_against_the_lowers_by_eV": {"r2SCAN": 0.66}}, {"relaxed_in": "r2SCAN", "place": "the interior of Si", "sort": "as an interstitial", "height_over_the_boundary_A": -14.2, "neighbours": "2 Si at 1.59 to 1.60 Å", "counts_as_the_interface": false, "energy_eV": {"r2SCAN": 1.32}, "raises_the_upper_ends_levels_against_the_lowers_by_eV": {"r2SCAN": 0.73}}, {"relaxed_in": "r2SCAN", "place": "the interface", "sort": "as an interstitial", "height_over_the_boundary_A": -3.0, "neighbours": "1 Si at 1.50 Å", "largest_move_of_another_atom_A": 1.2, "counts_as_the_interface": true, "energy_eV": {"r2SCAN": 0.64}, "electron_barrier_shift_eV": {"r2SCAN": -0.36}}, {"relaxed_in": "r2SCAN", "place": "the interface", "sort": "as an interstitial", "height_over_the_boundary_A": -1.7, "neighbours": "2 Si at 1.58 to 1.60 Å", "counts_as_the_interface": true, "energy_eV": {"r2SCAN": 0.94}, "electron_barrier_shift_eV": {"r2SCAN": -0.59}}, {"relaxed_in": "r2SCAN", "place": "the interface", "sort": "as an interstitial", "height_over_the_boundary_A": -0.1, "neighbours": "2 Si at 1.56 to 1.62 Å", "counts_as_the_interface": true, "energy_eV": {"r2SCAN": 0.75}, "electron_barrier_shift_eV": {"r2SCAN": -0.38}}, {"relaxed_in": "r2SCAN", "place": "the interface", "sort": "as an interstitial", "height_over_the_boundary_A": 0.6, "neighbours": "1 Ni at 1.51 Å", "counts_as_the_interface": true, "energy_eV": {"r2SCAN": 0.0, "HSE06": 0.0}, "electron_barrier_shift_eV": {"r2SCAN": -0.16, "HSE06": -0.19}}, {"relaxed_in": "r2SCAN", "place": "the interior of NiSi₂", "sort": "as an interstitial", "height_over_the_boundary_A": 6.4, "neighbours": "1 Ni at 1.62 Å and 2 Si at 1.64 to 1.68 Å", "counts_as_the_interface": false, "energy_eV": {"r2SCAN": 1.39, "HSE06": 1.44}}, {"relaxed_in": "r2SCAN", "place": "the interior of NiSi₂", "sort": "in place of Si", "height_over_the_boundary_A": 6.4, "neighbours": "1 Ni at 1.60 Å and 1 Si at 1.69 Å", "replaces_atom": 105, "moved_off_that_site_A": 1.1, "counts_as_the_interface": false, "energy_eV": {"r2SCAN": 0.68}}, {"relaxed_in": "r2SCAN", "place": "the interior of NiSi₂", "sort": "as an interstitial", "height_over_the_boundary_A": 6.7, "neighbours": "1 Ni at 1.64 Å and 2 Si at 1.66 to 1.67 Å", "counts_as_the_interface": false, "energy_eV": {"r2SCAN": 1.39}}, {"relaxed_in": "r2SCAN", "place": "the interior of NiSi₂", "sort": "in place of Si", "height_over_the_boundary_A": 6.9, "neighbours": "1 Ni at 1.58 Å and 1 Si at 1.68 Å", "replaces_atom": 105, "moved_off_that_site_A": 1.1, "counts_as_the_interface": false, "energy_eV": {"r2SCAN": 0.59}}], "change_in_an_electrons_potential_energy": {"about": "In r²SCAN, with the dopant on that lowest site: the median over the other atoms in slices of 4 Å, against the deep atoms of Si.", "height_over_the_boundary_A": [-30, -27, -22, -17, -14, -10, -6, -2, 2, 6, 10, 14], "eV": [0.0, 0.0, 0.0, 0.0, 0.0, 0.0, -0.01, 0.01, 0.01, 0.11, 0.16, 0.16]}, "structures": {"about": "Cartesian positions in Å, both relaxed in r²SCAN. The doped one has the lowest site at the interface, and began from PET-MAD's relaxed structure. Atoms count from 1.", "cell": [[7.6993, 0.0, 0.0], [-3.8496, 6.6678, 0.0], [0.0, 0.0, 59.7085]], "boundary_z": 38.21, "held_atoms": [1, 2, 8, 9, 15, 16, 22, 23, 29, 30, 31, 32, 111, 113, 114, 121, 123, 124, 131, 133, 134, 141, 143, 144], "clean": ["Si 3.845 2.228 7.995", "Si 5.770 3.340 8.754", "Si -1.931 3.341 11.108", "Si -0.007 4.453 11.895", "Si -0.009 4.453 14.251", "Si 1.916 5.565 15.037", "Si 1.914 5.565 17.394", "Si 1.922 5.563 7.995", "Si -0.003 0.006 8.755", "Si 7.693 0.007 11.109", "Si 1.918 1.119 11.895", "Si 1.916 1.119 14.252", "Si 3.841 2.231 15.037", "Si 3.839 2.231 17.394", "Si -0.003 2.229 7.996", "Si 1.921 3.341 8.756", "Si 1.919 3.341 11.110", "Si 3.843 4.453 11.896", "Si 3.841 4.453 14.252", "Si -1.934 5.565 15.037", "Si -1.935 5.565 17.394", "Si -1.929 5.562 7.995", "Si 3.846 0.006 8.754", "Si 3.843 0.007 11.109", "Si 5.767 1.119 11.895", "Si 5.766 1.119 14.251", "Si -0.009 2.231 15.037", "Si -0.011 2.231 17.394", "H 3.842 2.230 6.500", "H 1.920 5.561 6.500", "H 0.000 2.229 6.501", "H -1.929 5.562 6.500", "Si 7.688 0.009 18.180", "Si 7.686 0.010 20.537", "Si 1.911 1.121 21.322", "Si 1.910 1.122 23.679", "Si 3.834 2.234 24.465", "Si 3.832 2.234 26.822", "Si 5.756 3.346 27.607", "Si 5.755 3.346 29.964", "Si -0.020 4.458 30.750", "Si -0.023 4.459 33.107", "Si 1.902 5.571 33.892", "Si 5.763 3.343 18.180", "Si -1.938 3.343 20.537", "Si -0.013 4.455 21.322", "Si -0.015 4.456 23.679", "Si 1.909 5.567 24.465", "Si 1.907 5.568 26.822", "Si 7.681 0.012 27.607", "Si 7.680 0.012 29.964", "Si 1.905 1.124 30.750", "Si 1.902 1.125 33.107", "Si 3.826 2.237 33.892", "Si 3.839 0.009 18.180", "Si 3.837 0.010 20.537", "Si 5.761 1.121 21.322", "Si 5.759 1.122 23.679", "Si -0.016 2.233 24.465", "Si -0.018 2.234 26.822", "Si 1.907 3.346 27.607", "Si 1.905 3.346 29.964", "Si 3.829 4.458 30.750", "Si 3.827 4.459 33.107", "Si -1.948 5.571 33.892", "Si 1.914 3.343 18.180", "Si 1.912 3.344 20.536", "Si 3.836 4.455 21.322", "Si 3.834 4.456 23.679", "Si -1.941 5.567 24.465", "Si -1.943 5.568 26.822", "Si 3.831 0.012 27.607", "Si 3.830 0.012 29.964", "Si 5.754 1.124 30.750", "Si 5.752 1.125 33.107", "Si -0.023 2.237 33.892", "Si 1.907 5.567 36.251", "Si 7.682 0.010 37.032", "Si 7.652 0.027 39.392", "Ni 1.877 5.584 40.234", "Si 1.863 5.592 42.462", "Si 1.875 1.140 40.777", "Ni -0.063 4.481 43.215", "Si 3.831 2.233 36.251", "Si 5.757 3.344 37.032", "Si 5.728 3.361 39.393", "Ni 3.802 2.250 40.234", "Si 3.788 2.258 42.462", "Si -0.050 4.474 40.777", "Ni 1.862 1.147 43.215", "Si -1.943 5.567 36.251", "Si 3.832 0.010 37.032", "Si 3.803 0.027 39.393", "Ni -1.973 5.584 40.235", "Si -1.987 5.591 42.462", "Si 5.725 1.140 40.777", "Ni 3.787 4.481 43.215", "Si -0.018 2.233 36.251", "Si 1.907 3.344 37.032", "Si 1.878 3.361 39.392", "Ni -0.048 2.250 40.234", "Si -0.062 2.258 42.462", "Si 3.800 4.474 40.777", "Ni 5.712 1.147 43.215", "Si 5.732 1.135 45.525", "Si 1.866 3.367 43.935", "Ni 3.811 0.021 46.274", "Si 3.834 0.008 48.603", "Si -0.035 2.242 47.041", "Ni -1.935 5.562 49.360", "Si -1.929 5.558 51.691", "Si 5.766 1.115 50.157", "Ni 3.845 4.446 52.450", "Si 3.846 0.001 53.209", "Si 3.808 4.469 45.525", "Si 3.790 0.034 43.935", "Ni 1.886 3.355 46.274", "Si 1.909 3.342 48.603", "Si -1.960 5.576 47.041", "Ni -0.011 2.228 49.360", "Si -0.004 2.224 51.691", "Si 3.842 4.449 50.157", "Ni 5.770 1.112 52.450", "Si 1.921 3.335 53.209", "Si 1.883 1.135 45.525", "Si 5.715 3.368 43.935", "Ni 7.661 0.022 46.274", "Si 7.684 0.008 48.603", "Si 3.814 2.242 47.041", "Ni 1.914 5.561 49.360", "Si 1.920 5.558 51.691", "Si 1.917 1.115 50.157", "Ni -0.004 4.446 52.450", "Si 7.695 0.001 53.209", "Si -0.042 4.468 45.525", "Si 7.640 0.033 43.935", "Ni 5.736 3.355 46.274", "Si 5.759 3.342 48.603", "Si 1.890 5.576 47.041", "Ni 3.839 2.228 49.360", "Si 3.845 2.224 51.691", "Si -0.008 4.449 50.157", "Ni 1.921 1.112 52.450", "Si 5.771 3.335 53.209"], "doped": ["Si 3.845 2.228 7.942", "Si 5.770 3.340 8.701", "Si -1.934 3.344 11.057", "Si -0.010 4.456 11.845", "Si -0.014 4.459 14.202", "Si 1.910 5.571 14.988", "Si 1.905 5.575 17.346", "Si 1.922 5.563 7.943", "Si -0.003 0.006 8.702", "Si 7.691 0.010 11.057", "Si 1.915 1.122 11.845", "Si 1.911 1.125 14.202", "Si 3.835 2.237 14.988", "Si 3.830 2.241 17.346", "Si -0.003 2.229 7.943", "Si 1.921 3.341 8.704", "Si 1.916 3.344 11.059", "Si 3.840 4.456 11.845", "Si 3.836 4.459 14.202", "Si -1.940 5.571 14.989", "Si -1.944 5.575 17.346", "Si -1.929 5.562 7.942", "Si 3.846 0.006 8.702", "Si 3.841 0.010 11.057", "Si 5.765 1.122 11.844", "Si 5.760 1.125 14.202", "Si -0.015 2.238 14.988", "Si -0.020 2.241 17.346", "H 3.842 2.230 6.447", "H 1.920 5.561 6.448", "H 0.000 2.229 6.449", "H -1.929 5.562 6.447", "Si 7.679 0.019 18.132", "Si 7.674 0.022 20.490", "Si 1.898 1.134 21.277", "Si 1.894 1.138 23.635", "Si 3.818 2.250 24.420", "Si 3.814 2.253 26.778", "Si 5.737 3.365 27.566", "Si 5.733 3.368 29.923", "Si -0.041 4.481 30.703", "Si -0.046 4.484 33.057", "Si 1.875 5.595 33.850", "Si 5.754 3.353 18.133", "Si -1.950 3.356 20.491", "Si -0.026 4.468 21.278", "Si -0.031 4.472 23.636", "Si 1.893 5.584 24.422", "Si 1.889 5.587 26.781", "Si 7.662 0.031 27.568", "Si 7.657 0.034 29.927", "Si 1.882 1.146 30.714", "Si 1.877 1.150 33.073", "Si 3.799 2.261 33.863", "Si 3.829 0.019 18.133", "Si 3.825 0.022 20.491", "Si 5.748 1.134 21.277", "Si 5.744 1.138 23.635", "Si -0.032 2.249 24.422", "Si -0.036 2.253 26.780", "Si 1.888 3.364 27.565", "Si 1.885 3.367 29.923", "Si 3.807 4.479 30.712", "Si 3.803 4.481 33.071", "Si -1.969 5.592 33.850", "Si 1.904 3.353 18.133", "Si 1.900 3.356 20.491", "Si 3.823 4.468 21.277", "Si 3.819 4.472 23.635", "Si -1.957 5.584 24.422", "Si -1.961 5.587 26.780", "Si 3.812 0.032 27.565", "Si 3.808 0.036 29.923", "Si 5.731 1.147 30.713", "Si 5.725 1.152 33.071", "Si -0.049 2.267 33.850", "Si 1.880 5.605 36.207", "Si 7.674 0.060 36.955", "Si 7.646 0.057 39.337", "Ni 1.839 5.595 40.174", "Si 1.853 5.596 42.439", "Si 1.837 1.152 40.817", "Ni -0.074 4.485 43.179", "Si 3.791 2.263 36.225", "Si 5.714 3.373 37.019", "Si 5.676 3.365 39.386", "Ni 3.761 2.261 40.245", "Si 3.771 2.259 42.478", "Si -0.111 4.473 40.758", "Ni 1.845 1.148 43.223", "Si -1.960 5.589 36.208", "Si 3.799 0.042 37.010", "Si 3.722 0.047 39.386", "Ni -2.046 5.596 40.218", "Si -2.012 5.595 42.457", "Si 5.674 1.161 40.829", "Ni 3.766 4.483 43.222", "Si -0.053 2.286 36.208", "Si 1.871 3.383 37.011", "Si 1.826 3.331 39.387", "Ni -0.104 2.232 40.219", "Si -0.082 2.250 42.457", "Si 3.764 4.470 40.829", "Ni 5.694 1.143 43.222", "Si 5.729 1.128 45.531", "Si 1.843 3.368 43.940", "Ni 3.809 0.013 46.274", "Si 3.839 0.001 48.604", "Si -0.038 2.239 47.041", "Ni -1.931 5.555 49.362", "Si -1.929 5.558 51.691", "Si 5.768 1.111 50.159", "Ni 3.845 4.446 52.450", "Si 3.846 0.001 53.209", "Si 3.801 4.467 45.531", "Si 3.770 0.032 43.941", "Ni 1.881 3.352 46.275", "Si 1.913 3.337 48.604", "Si -1.962 5.571 47.043", "Ni -0.007 2.223 49.361", "Si -0.004 2.224 51.691", "Si 3.844 4.444 50.159", "Ni 5.770 1.112 52.450", "Si 1.921 3.335 53.209", "Si 1.879 1.130 45.534", "Si 5.703 3.372 43.935", "Ni 7.659 0.018 46.281", "Si 7.689 0.002 48.608", "Si 3.813 2.239 47.036", "Ni 1.918 5.557 49.362", "Si 1.920 5.558 51.691", "Si 1.920 1.111 50.157", "Ni -0.004 4.446 52.450", "Si 7.695 0.001 53.209", "Si -0.044 4.466 45.510", "Si 7.624 0.036 43.948", "Ni 5.737 3.354 46.266", "Si 5.765 3.338 48.600", "Si 1.887 5.571 47.043", "Ni 3.844 2.224 49.356", "Si 3.845 2.224 51.691", "Si -0.006 4.445 50.159", "Ni 1.921 1.112 52.450", "Si 5.771 3.335 53.209", "H 6.160 -0.795 38.764"]}, "notes_on_the_results": {"warnings": ["Inside NiSi₂, r²SCAN puts H 0.80 eV lower in place of Si, so the main value from there isn't counted from its lowest site."]}, "run_times": ["r²SCAN relaxation in our DFT code, 34 runs (144 to 145 atoms): 118 to 859 s each on 16 vCPUs (AMD EPYC).", "search of the dopant's sites with the learned potential PET-MAD (144 atoms): 444 s on 16 vCPUs (Intel Xeon).", "r²SCAN single point in our DFT code, 23 runs (2 to 145 atoms): 3 to 513 s each on 16 vCPUs (AMD EPYC).", "HSE06 single point in our DFT code, 8 runs (144 to 145 atoms): 212 to 952 s each on 32 vCPUs (AMD EPYC, Intel Xeon).", "r²SCAN relaxation in our DFT code, 4 runs (576 to 577 atoms): 489 to 1,179 s each on 60 vCPUs (AMD EPYC, Intel Xeon).", "r²SCAN single point in our DFT code, 4 runs (576 to 577 atoms): 671 to 1,171 s each on 60 vCPUs (AMD EPYC, Intel Xeon).", "r²SCAN band edges of a bulk crystal in our DFT code, 2 runs (2 atoms): 5 s each on 16 vCPUs (AMD EPYC).", "HSE06 band edges of a bulk crystal in our DFT code (2 atoms): 7 s on 16 vCPUs (AMD EPYC)."]}